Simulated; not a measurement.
{"formula": "Mg2MnWO6", "space_group": "R3", "property": "altermagnetism and spin splitting", "method": {"name": "r²SCAN+U (U = 1.7 eV on Mn and 3 eV on W)", "program": "dft", "known_error": "Its classing of a given order agreed with a second analysis for all 137 antiferromagnets in our tests, so it is as sure as the calculated order and structure."}, "notes": ["The values leave out spin–orbit coupling.", "The remaining notes are on the crystal's structure and ground state.", "In our tests on oxides of divalent Mn or Ni, the gap in r²SCAN with a U was mostly too narrow, by up to 1.8 eV.", "With spin–orbit coupling a gap in r²SCAN+U is usually too narrow, so it needn't be nearer the real one than the gap without.", "r²SCAN+U can choose the wrong magnetic order, or give one to a crystal that really has none."], "values": {"is_altermagnet": false, "largest_spin_moment_within_a_sphere_μB": 4.1}, "structure": {"cell": {"a": 5.182, "c": 14.025}, "sites": [["Mg", "3a", 0, 0, 0], ["Mg", "3a", 0, 0, 0.4999], ["Mn", "3a", 0, 0, 0.2167], ["W", "3a", 0, 0, 0.7035], ["O", "9b", 0.0035, 0.6424, 0.4338], ["O", "9b", 0.0077, 0.291, 0.6093]], "relaxed_in": "r²SCAN+U (U = 1.7 eV on Mn and 3 eV on W)", "starting_structure": "a calculated one from the Materials Project"}, "ground_state": {"method": "r²SCAN+U", "program": "dft", "energy_above_hull_meV_per_atom": 17, "magnetic_order": "antiferromagnetic"}, "notes_on_the_results": {"notes": ["In the calculated order, spins are parallel out to 5.18 Å, and opposed in all of the Mn–Mn pairs at 5.55 Å and in all at 7.59 Å. The real crystal's pattern can be another.", "It isn't an altermagnet, since a translation takes one spin's atoms to the other's, which makes the two spins' bands the same at every k-point. None of the orders that were searched is one."]}}